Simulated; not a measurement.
{"property": "core-level binding energies and their shifts (XPS)", "surface": "bare α-Al₂O₃(1-102)", "species": "SiMe3Cl (chlorotrimethylsilane), after a reaction on the surface. It is split into C3H9Si (bonded to the surface's O) and Cl (bonded to the surface's Al). Within the adsorbate 1 Si–Cl bond opened.", "structure_from": "r²SCAN+rVV10 in our DFT code relaxed it, after a search with a learned potential. That search was for the whole adsorbate and met this product on the way, so other products may lie lower, and the barrier to it wasn't calculated. In that functional it lies at -1.63 eV from the clean slab and the free adsorbate.", "series": ["Core levels of the products of the adsorption of SiMe3Cl on bare Al₂O₃, changing its form and face", "Core levels of the products of the adsorption of SiMe3Cl on α-Al₂O₃(1-102), changing how the surface is ended"], "slab": "The slab was cut from the bulk crystal, with 3 layers of five planes, of which the lowest is held. Its back is bare and relaxed. Here its cell has 90 O, 60 Al, Si, 3 C, 9 H and Cl in all, on 1.22 nm², which makes 0.82 of the added species per nm².", "definition": "A binding energy is the energy that takes one electron out of that atom's core shell, with the other electrons relaxed and the nuclei held, as in the main line of an X-ray photoelectron spectrum (XPS). It counts from the clean face's vacuum level, with the substrate's own lines held where they are on the clean face, as spectra are aligned in practice. A measured spectrum counts from the sample's Fermi level, and so lies several eV lower, so it's the distances between the lines here, the substrate's included, that compare with one. A shift is this line less the other, so that a positive one is a higher binding energy. Its initial-state part is the change in the depth of the shell's Kohn–Sham level without a hole, and its final-state part is the rest, which is negative where the hole is better screened. Satellites, multiplets and vibrations are left out.", "method": "Plane-wave PAW DFT in VASP 6.6.1, in r²SCAN, HSE06 and PBEsol, all on that one structure, with a cutoff of 450 eV, real-space projectors, Gaussian smearing of 0.05 eV, the Γ point, and the Coulomb kernel cut off across the vacuum. The PAW files are O, Al_GW, Si_GW, C, H and Cl_GW. Each energy is the difference of two self-consistent total energies, with and without the hole (ΔSCF). The hole is spherical and has no spin, and the rest of the core is frozen. The runs have no spin. The electron leaves the slab. Our own classical correction turns the thin slab, with a hole in every cell, into a thick solid with one hole. It treats the hole as a charge in a layered dielectric (after Komsa and Pasquarello, Phys. Rev. Lett. 110, 095505, 2013), whose permittivity is the slab's own answer to a field in r²SCAN. With a hole the bands' fillings are held, with few or no empty bands, so VASP's warnings of too few bands and of their order are expected. The energy is minimised until a step gains under 3 meV, or for at most 16 steps (twice, if those still gain over 30), in PBEsol from the ground state's orbitals, and then in each other functional from the last one's. That aims at the state which grows out of the ground state, though where the hole pulls an empty level down, electrons can drift into it. Charges are Bader's, from critic2, and count the hole's own. They're only a rough guide to a shift, since a hole makes its atom's basin swell, and the border between two atoms of one element moves easily. So a species' gain of Bader electrons overstates what the hole draws from the slab, most of all where its atom is bonded to the surface. A bond here is a distance within about 0.4 Å of the sum of two covalent radii. For H that is 0.3 Å, so a line's fragment may be named without an H that bridges to the surface.", "scale": "The calculation gives only differences, so each functional is made to match one measured line of each element, which no shift depends on: Si 2p3/2 at 107.1 eV in SiH4 gas (our estimate from the 107.3 eV that Ozaki et al., 2016 give for Si 2p, which we take for the doublet's centre); Cl 2p3/2 at 207.39 eV in HCl gas (as given by Beach, 1985); C 1s at 290.84 eV in CH4 gas (as given by Wang and Chong, 2025); Al 2p3/2 at 72.7 eV from the Fermi level in aluminium (as given by Preobrajenski et al., 2021), with HSE06 made to match r²SCAN on AlCl3 gas instead; O 1s at 539.9 eV in H2O gas (as given by Ozaki et al., 2016). ", "known_errors": "Our lab check was on OH, water and small molecules on oxides, half of them on TiO₂. r²SCAN missed 14 measured shifts between two lines of one element in one sample by 0.30 eV on average, or 11% of their mean size (HSE06 by 0.31 eV and PBEsol by 0.29 eV), and by 1.1 at most, and had the right sign in 14 of the 14 of 0.2 eV or more. It missed 4 distances between lines of unlike elements by 0.34 eV on average, or 0.16% (HSE06 by 0.26 eV and PBEsol by 0.53 eV), and by 0.5 at most. That met our own marks. It had no case like this one, with such a species on this sort of substrate, so these values' errors may be larger. The scale of Al is set in a metallic crystal, and carries over to other materials less well. On such scales r²SCAN's binding energies of gases were off from measurements by -0.1 to +0.1 eV for Sn, -1.2 to -0.3 eV for Ti, -1.1 to -0.3 eV for Cr, +0.3 to +0.4 eV for Fe and +0.2 to +0.9 eV for Co (at most 0.3%), and no other element was tested. A distance between such a line and another element's has that error too, and shifts between like compounds should be surer. On the molecules by which we chose the PAW files, r²SCAN's shifts differed on average from those of all-electron PySCF, whose whole core relaxes, by 0.18 eV for Si (7%; 6 molecules; 0.11 eV in the final-state part alone), 0.09 eV for Cl (3%; 7 molecules; 0.03 eV in the final-state part alone), 0.05 eV for C (1%; 10 molecules; 0.03 eV in the final-state part alone), 0.15 eV for Al (6%; 6 molecules; 0.09 eV in the final-state part alone) and 0.03 eV for O (2%; 8 molecules; 0.05 eV in the final-state part alone). In tests on a few insulators and semiconductors, a line moved by 0.03 eV on average and 0.16 at most with the holes twice as far apart, at the same coverage (21 holes, in PBEsol); by 0.03 eV on average and 0.10 at most with a thicker slab (9 holes, in PBEsol); by 0.01 eV on average and 0.08 at most with a finer k-mesh (15 holes, in PBEsol); by 0.03 eV on average and 0.13 at most with a cutoff of 600 eV and exact projectors (9 holes, in r²SCAN). Between our thin slabs of one compound, the distance of the substrate's own lines from each other varies by up to about 0.4 eV (0.7 in SrTiO₃). No shift of a surface species from a free molecule was checked against measurements, and such a one also has the error of the face's vacuum level. The lines are for this coverage, and include the field of the species in the other cells. In three PBEsol tests outside metals, a quarter of the coverage moved a line by 0.14 to 0.37 eV, or 14 to 27% of the species' change to the vacuum level. A line also depends on its structure: bonds 0.02 Å shorter moved one molecule's Hf 4f by 0.22 eV.", "substrate": {"about": "Its own lines are of a hole on one atom near the clean slab's middle, which is only 4 Å under its outermost atoms, moved by their initial-state shifts to the mean of that element's atoms there.", "binding_energy_eV": {"Al 2p3/2": {"r²SCAN": 79.17, "HSE06": 79.05, "PBEsol": 78.95}, "O 1s": {"r²SCAN": 536.02, "HSE06": 535.91, "PBEsol": 536.13}}, "standard_deviation_of_those_atoms'_levels_in_r²SCAN_eV": {"Al": 0.0, "O": 0.06}, "electronic_permittivity_in_the_slab's_middle_in_r²SCAN": 3.1, "change_of_the_vacuum_level_from_the_clean_face's_in_r²SCAN_eV": -0.04}, "lines": [{"line": "Si 2p3/2", "atom": "Si1", "which_is": "Si in C3H9Si, bonded to 3 C, and to O of the surface", "atoms_like_it_with_itself": 1, "bond_lengths_ang": {"C": [1.85, 1.87, 1.87], "surface O": [1.7]}, "height_over_the_clean_face's_outermost_heavy_atom_ang": 1.9, "binding_energy_eV": {"r²SCAN": 106.45, "HSE06": 106.44, "PBEsol": 106.39}, "shifts": [{"from": "free SiMe3Cl's Si bonded to 3 C and Cl", "eV": {"r²SCAN": -0.47, "HSE06": -0.51, "PBEsol": -0.51}, "initial-state_part_in_r²SCAN_eV": 0.38, "final-state_part_in_r²SCAN_eV": -0.85}], "in_r²SCAN": {"bader_charge_without_and_with_the_hole_e": [2.88, 2.12], "species'_gain_of_bader_electrons_with_the_hole": 0.25, "correction_for_the_hole's_images_already_included_eV": 2.95}}, {"line": "Cl 2p3/2", "atom": "Cl2", "which_is": "Cl, bonded to Al of the surface", "atoms_like_it_with_itself": 1, "bond_lengths_ang": {"surface Al": [2.2]}, "height_over_the_clean_face's_outermost_heavy_atom_ang": 2.0, "binding_energy_eV": {"r²SCAN": 203.02, "HSE06": 202.97, "PBEsol": 203.1}, "shifts": [{"from": "free SiMe3Cl's Cl bonded to Si", "eV": {"r²SCAN": -2.3, "HSE06": -2.33, "PBEsol": -2.22}, "initial-state_part_in_r²SCAN_eV": -1.31, "final-state_part_in_r²SCAN_eV": -0.99}], "in_r²SCAN": {"bader_charge_without_and_with_the_hole_e": [-0.82, 0.0], "species'_gain_of_bader_electrons_with_the_hole": 0.14, "correction_for_the_hole's_images_already_included_eV": 2.91}}, {"line": "C 1s", "atom": "C3", "which_is": "C in C3H9Si, bonded to 3 H and Si", "atoms_like_it_with_itself": 3, "bond_lengths_ang": {"H": [1.09, 1.1, 1.1], "Si": [1.87]}, "height_over_the_clean_face's_outermost_heavy_atom_ang": 2.5, "binding_energy_eV": {"r²SCAN": 289.55, "HSE06": 289.55, "PBEsol": 289.57}, "shifts": [{"from": "free SiMe3Cl's C bonded to 3 H and Si", "eV": {"r²SCAN": -0.6, "HSE06": -0.61, "PBEsol": -0.62}, "initial-state_part_in_r²SCAN_eV": 0.41, "final-state_part_in_r²SCAN_eV": -1.01}], "in_r²SCAN": {"bader_charge_without_and_with_the_hole_e": [-0.7, -1.42], "species'_gain_of_bader_electrons_with_the_hole": 0.11, "range_of_the_like_atoms'_initial-state_shifts_from_this_one_eV": [-0.22, 0.04], "correction_for_the_hole's_images_already_included_eV": 3.0}}, {"line": "Al 2p3/2", "atom": "Al4", "which_is": "surface Al bonded to 5 O, and to Cl of the species", "atoms_like_it_with_itself": 1, "bond_lengths_ang": {"O": [1.81, 1.82, 2.03, 2.06, 2.23], "species Cl": [2.2]}, "height_over_the_clean_face's_outermost_heavy_atom_ang": 0.0, "binding_energy_eV": {"r²SCAN": 79.12, "HSE06": 79.03, "PBEsol": 78.89}, "shifts": [{"from": "the substrate's own line", "eV": {"r²SCAN": -0.06, "HSE06": -0.02, "PBEsol": -0.06}, "initial-state_part_in_r²SCAN_eV": -0.13, "final-state_part_in_r²SCAN_eV": 0.07}], "in_r²SCAN": {"bader_charge_without_and_with_the_hole_e": [2.49, 2.85], "correction_for_the_hole's_images_already_included_eV": 2.71}}, {"line": "O 1s", "atom": "O5", "which_is": "surface O bonded to 2 Al, and to Si of the species", "atoms_like_it_with_itself": 1, "bond_lengths_ang": {"Al": [1.9, 2.0], "species Si": [1.7]}, "height_over_the_clean_face's_outermost_heavy_atom_ang": 0.3, "binding_energy_eV": {"r²SCAN": 537.13, "HSE06": 537.05, "PBEsol": 537.18}, "shifts": [{"from": "the substrate's own line", "eV": {"r²SCAN": 1.12, "HSE06": 1.14, "PBEsol": 1.05}, "initial-state_part_in_r²SCAN_eV": 1.17, "final-state_part_in_r²SCAN_eV": -0.05}], "in_r²SCAN": {"bader_charge_without_and_with_the_hole_e": [-1.68, -0.99], "correction_for_the_hole's_images_already_included_eV": 2.77}}], "agreement_of_the_functionals": {"shifts_whose_sign_they_agree_on": 4, "shifts_whose_sign_they_disagree_on": 0, "other_shifts_within_0.1_eV_of_zero_in_one_or_more": 1, "their_mean_span": "0.06 eV, or 7% of the shifts' mean size"}, "clean_face's_top_atoms'_binding_energies_in_r²SCAN_eV": ["O bonded to 3 Al, 0.0 Å deep: 535.25", "Al bonded to 5 O, 0.4 Å deep: 79.54", "O bonded to 4 Al, 0.9 Å deep: 536.36", "Al bonded to 6 O, 1.7 Å deep: 79.37", "O bonded to 4 Al, 2.1 Å deep: 536.14"], "structure": {"about": "In Å, with z along the outward normal. The atoms with lines are numbered, and the rest of the species and the slab's nearest atoms follow.", "cell_ang": [[10.798, 0.0, 0.0], [0.674, 11.272, 0.0], [0.0, 0.0, 23.0]], "atoms": ["Si1 0.00 0.00 0.00", "Cl2 -0.84 -3.68 0.12", "C3 0.92 1.53 0.56", "Al4 -1.48 -3.21 -1.93", "O5 -0.48 0.28 -1.61", "C 1.34 -1.30 0.10", "H 2.29 -0.90 -0.26", "H 1.51 -1.55 1.15", "H 1.07 -2.29 -0.30", "H 1.81 1.79 -0.04", "H 0.31 2.43 0.61", "H 1.32 1.31 1.55", "C -1.52 -0.28 1.02", "H -1.25 -0.40 2.07", "H -2.18 0.59 0.95", "H -2.05 -1.17 0.70", "O -2.39 -1.64 -1.88", "O -2.93 -4.32 -1.93", "Al -2.23 0.10 -2.32", "Al 0.97 1.44 -2.35", "O 0.12 -2.32 -2.78", "O -0.65 -4.86 -2.83", "Al 2.00 -2.15 -2.22", "O -2.21 -3.21 -4.03", "Al 0.04 -0.73 -3.68", "O 1.80 -3.93 -1.92", "O 3.75 -2.04 -1.91", "O 1.73 -0.30 -2.80", "O 0.03 2.86 -1.93", "O 0.16 1.26 -3.99", "Al -2.42 -5.08 -3.57", "O -2.38 1.90 -2.81", "Al -3.29 -1.85 -3.56", "O -1.76 -0.50 -4.00", "Al 0.82 -3.99 -3.57", "O 2.56 2.18 -2.86", "O 4.21 0.60 -1.91", "Al -0.92 2.78 -3.59", "Al -4.63 -4.40 -2.33", "O 1.33 -6.58 -1.92"]}, "run_times": ["the ground state of a slab in VASP, in PBEsol and then r²SCAN and then HSE06, with its answer to a field (164 atoms): 1,201 s on 16 vCPUs (Intel Xeon).", "a core hole of a slab in VASP, in PBEsol and then r²SCAN and then HSE06, 5 runs (164 atoms): 661 to 1,844 s each on 16 vCPUs (AMD EPYC, Intel Xeon)."]}